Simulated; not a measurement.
{"formula": "Ag2MgGeS4", "space_group": "Pmn2_1", "property": "dielectric response", "method": {"name": "r²SCAN perturbation theory, at 0 K", "program": "dft", "known_error": "In our tests against measurements, in r²SCAN, electronic permittivities over 5, in transition metals' compounds, were typically 16% too high (12 crystals), and static ones under 20 in those compounds were 13% off (10, mostly measured at room temperature)."}, "notes": ["The indices and the reflectance, at normal incidence, hold well below the gap and above the vibrations, and the polarisability is by Clausius and Mossotti's relation. A single permittivity is a mean over directions, and the single index and the reflectance follow from the mean electronic permittivity. The principal indices are listed lowest first, and the birefringence is their spread.", "Tensors have x along a and y in the plane of a and b, and a Born tensor is that of the atom at its site's listed position, with a row for each direction of the field. An element's sites are numbered in the structure's order.", "The listed frequencies are harmonic, at Γ and transverse, with each degenerate set given once. Stability away from Γ wasn't calculated.", "The static permittivity is for a cell that keeps its shape, so it leaves out any part from a piezoelectric strain.", "The remaining notes are on the crystal's structure and ground state.", "r²SCAN puts Cu's and Ag's filled d levels too high, so such a compound's gap is typically 0.6 to 1.1 eV too narrow, and can close."], "caution": "Some of these results are doubtful; see the notes after them.", "values": {"static_permittivity": 7.96, "electronic_permittivity": 5.6, "ionic_permittivity": 2.36, "refractive_index": 2.37, "principal_refractive_indices": [2.292, 2.398, 2.406], "birefringence": 0.114, "reflectance_below_the_gap": 0.165, "electronic_polarisability_Å3_per_formula_unit": 25.8, "static_permittivity_tensor": [[7.98, 0, 0], [0, 7.75, 0], [0, 0, 8.14]], "electronic_permittivity_tensor": [[5.25, 0, 0], [0, 5.75, 0], [0, 0, 5.79]], "born_charges_e": [{"site": "Ag", "mean": 1.0, "tensor": [[0.9, -0.02, 0], [-0.06, 1.07, -0.06], [-0.03, 0.05, 1.03]]}, {"site": "Mg", "mean": 2.07, "tensor": [[2.27, 0, 0], [0, 1.79, 0.17], [0, -0.27, 2.17]]}, {"site": "Ge", "mean": 2.85, "tensor": [[2.74, 0, 0], [0, 2.8, 0.17], [0, -0.35, 3.02]]}, {"site": "S1", "mean": -1.79, "tensor": [[-1.14, 0, 0], [0, -2.29, -0.69], [0, -0.38, -1.94]]}, {"site": "S2", "mean": -1.74, "tensor": [[-1.19, 0, 0], [0, -1.41, 0.17], [0, 0.5, -2.61]]}, {"site": "S3", "mean": -1.7, "tensor": [[-2.24, -0.26, 0.15], [-0.28, -1.52, 0.2], [0.3, 0.2, -1.34]]}], "infrared_active_frequencies_cm-1": [41, 49, 51, 52, 55, 62, 69, 98, 110, 112, 114, 158, 163, 170, 188, 194, 209, 224, 229, 241, 260, 262, 264, 299, 315, 324, 339, 339, 360, 361, 372, 375, 385, 385, 391], "permittivity_that_each_adds": [0.0, 0.0, 0.01, 0.0, 0.0, 0.0, 0.0, 0.03, 0.16, 0.05, 0.0, 0.0, 0.01, 0.32, 0.03, 0.01, 0.09, 0.0, 0.19, 0.02, 0.01, 0.0, 0.13, 0.26, 0.05, 0.13, 0.0, 0.08, 0.02, 0.23, 0.0, 0.04, 0.2, 0.22, 0.07], "other_optical_frequencies_cm-1": [32, 48, 62, 73, 172, 178, 236, 255, 302, 370], "highest_polar_longitudinal_frequency_cm-1": 417}, "structure": {"cell": {"a": 7.688, "b": 7.071, "c": 6.581}, "sites": [["Ag", "4b", 0.2413, 0.174, 0], ["Mg", "2a", 0, 0.3541, 0.4787], ["Ge", "2a", 0, 0.6713, 0.9849], ["S", "2a", 0, 0.3826, 0.8527], ["S", "2a", 0, 0.6659, 0.3224], ["S", "4b", 0.2366, 0.8291, 0.8824]], "relaxed_in": "r²SCAN", "starting_structure": "a calculated one from the Alexandria database"}, "ground_state": {"method": "r²SCAN", "program": "dft", "energy_above_hull_meV_per_atom": 8, "magnetic_order": "none"}, "notes_on_the_results": {"notes": ["The k-mesh may be coarse for the vibrations. It wasn't refined further, since a small error in their forces would change the static permittivity by under 4%.", "Of the 2.36 that the ions add to the mean permittivity, 0.32 comes from the vibration at 170 cm⁻¹ (kinetic energy 71% S, 14% Mg and 12% Ag), 0.26 from that at 299 cm⁻¹ (58% Mg and 41% S) and 0.23 from that at 361 cm⁻¹ (70% S and 30% Ge). The lowest vibration that adds 0.1 or more is at 110 cm⁻¹ (42% Ag, 29% S, 18% Ge and 11% Mg), and adds 0.16. The polar vibrations' mean frequency, weighted by what each adds and taken over inverse squares, is 219 cm⁻¹. That leaves out those under 110 cm⁻¹, which together add only 0.04.", "The lowest optical vibration's kinetic energy is 88% Ag and 12% S, and the highest one's 69% S and 31% Ge."]}, "run_times": {"this_property": ["r²SCAN DFPT Γ-point phonons, permittivity and Born charges with their ground state (16 atoms, 48 k-points, further k-points of its own for the field's response): 1.7 min on 16 vCPUs (AMD EPYC)."]}}